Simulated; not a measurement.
{"property": "capture of carriers at a defect's level", "host": "β-Si₃N₄", "formula": "Si3N4", "space_group": "P6_3/m", "defect": "C on a site of Si next to a vacancy of N", "symbol": "C_Si–v_N", "level": "(-1/-2)", "lies_on": "site 2 of N's 2 kinds (3 Si at a mean 1.74 Å in the crystal)", "method": "Every value is calculated by DFT, and not measured, in our plane-wave PAW DFT code. Each is under its method's name: the screened hybrid HSE06; DD-r²SCAN, which is r²SCAN with a share of 1/ε∞ = 0.248 of unscreened exact exchange; the middle-range hybrid HISS; or plain r²SCAN, whose gap is too narrow. The cell has 168 sites, on r²SCAN's lattice, with one mean-value k-point and smooth cutoffs centred on 480 eV (HSE06 and HISS) and 510 eV (DD-r²SCAN and r²SCAN). Each charge's start came from a search of many sites, shapes and spins in r²SCAN and HSE06, on an earlier build. HSE06 relaxed those starts. To find two states that a downhill path joins, one charge's structure is then given the other charge and relaxed. Each method relaxed both states at those spins, and followed each along the line through the minima, with closed shells kept unpolarised. Lower electronic states were searched for at both minima's structures, and not at the other points. The points take a looser SCF tolerance than the default, which moved a test's energy by under 0.2 meV. Where the carrier leaves its orbital on the defect, the difference of the two curves is extended as a straight line. Levels have Kumagai and Oba's correction (Phys. Rev. B 89, 195205), and count from that method's own band edges. The ions beyond the cell are added, as a second vibration that a point charge displaces, to the relaxation energies, Huang–Rhys factors, light, barriers and cross-sections. Cross-sections follow Alkauskas, Yan and Van de Walle (Phys. Rev. B 90, 075202), on each method's anharmonic curves. All take HSE06's electron–phonon coupling with the bands within 26 meV of the edge, uncorrected for the cell's charge, and a point charge's Sommerfeld factor at HSE06's harmonic mean mass. That analysis is by our own code. There is no spin–orbit coupling, dispersion term, vibrational entropy or narrowing of the gap by vibrations.", "lab_check": {"result": "This kind missed most of the marks that were set before it was compared with measurements. Only its levels passed. The figures are HSE06's, mostly for Si, Ge and GaN, and no gate oxide or silicon nitride was checked.", "levels": "Passed in HSE06 and DD-r²SCAN, and missed in the other two. 55 of 57 were found, and missed by 0.13 eV on average (10% of the gap), and by up to 0.67. DD-r²SCAN's missed by 0.13, HISS's by 0.18 and r²SCAN's by 0.28. Differences within a host missed by 0.14 eV, which is 90% of their mean size, though those over 0.2 eV had the right sign in 93% of pairs. The only three in oxides (Ga₂O₃ and ZnO) were all about 0.4 eV too shallow (34 to 71% of their depth). HSE06's gaps of GaN and AlN are 8% too narrow, and the other hybrids' 5 to 16% too wide. Oxides' gaps may be further off.", "relaxation_energies": "Missed. 20 were too large by 0.17 eV on average (53% of the measured mean), as an offset and not a factor, and the other hybrids' were larger still. In GaN about 0.07 eV of that comes from how the measured ones are defined. Changes within a host were good to 28%, and those over 0.1 eV had the right sign in 96% of pairs. Ten phonon energies were 37% too low, largely as they leave out the ions beyond the cell.", "light": "Missed. All 16 energies were too low, by 0.45 eV on average (17%; DD-r²SCAN's missed by 12% and HISS's by 11%) and by up to 1.3 in ZnO, though changes over 0.2 eV within a host all had the right sign. Ten widths in GaN were within 11% on average, but their order was unreliable.", "cross_sections": "Missed badly. 30 of 44 got a value. The 16 that release under three times their relaxation energy were off by a median factor of 10, and by up to 10⁵. The other 14 were off by a median factor of about 6,000, and by up to 10¹⁰ or more, nearly all too low, as were all 7 at attractive centres.", "barriers": "Missed. The cross-sections' own had a value for only 11, which missed by 0.02 eV on average, or as much as their size. Of the 16 classical barriers on the curves, 8 were under 0.1 eV, and the rest were 0.12 to 2.3 eV. So a high barrier or a small cross-section here doesn't show that the real capture is slow."}, "known_error": "A random sample, of 69 levels of 25 defects, was repeated in HSE06 in a cell about twice as large, at one k-point. In gaps over 2 eV the levels moved by 0.3% of the gap on average, the relaxation energies by 1.5% of their mean and the barriers by 5% of theirs. In narrower gaps those were 1.3%, 7% and 27%, the last mostly in a few cases. Cross-sections typically moved under twofold, but at worst by over 10⁵ (in Ge). By the later, fuller set of those repeats, about one in nine distances between the minima, and one in seven Huang–Rhys factors, moved by 10% or more. Searching 26 crossings in all coordinates changed their barriers by about 20% of their mean, and lowered 5 by over 0.1 eV. In a small cell, VASP's HSE06 repeated 172 sums of the two relaxation energies to 0.3% of their mean in the wider gaps, and to 0.5% in the narrower. In one more it ended in another electronic state, and was 55% higher. A barrier that rests on an extended curve is rough. Searching 61 defects again, with three times the random moves, found a lower state at 7 of their 183 stable charges (4%).", "definitions": "Q is the mass-weighted distance along the straight line from the higher charge's minimum (x = 0) to the lower's (x = 1). A charge's relaxation energy is its energy at the other's structure above its own minimum. Its phonon energy is from the cell's curvature along Q about that minimum, and its Huang–Rhys factor counts the phonons in its relaxation. A barrier on the curves is the least classical energy at which the two states meet, with the carrier at its band's edge. Tunnelling or a crossing off the line can make a real activation energy far lower, and a repulsive centre's field adds to it. Marcus's is (released − λ)²/4λ, for the mean relaxation energy λ, where the two are within twofold. A capture is inverted if it releases more than the final charge's relaxation energy. Light's energies are vertical ones, between the level and that band's edge. They're given where they lie in the gap and both charges keep the carrier on the defect, and don't show that it glows. A width is at half height, for a Gaussian. It takes one vibration along the line for all those in the cell, and so is narrower than they would give wherever soft and stiff ones both take part. A cross-section is for direct capture by many phonons alone, into one final structure, and is the coefficient over √(3kT/m), with the density-of-states mass. It leaves out capture through excited or hydrogen-like states, other vibrations, Auger capture and light, so a real one can be far larger. The carrier is taken to be in its band, though many oxides trap holes by themselves. A host's atom between the sites, with an empty site beside it, has sometimes just swung aside by about 1 Å, with its bonds whole. A small v is a vacancy.", "notes_with_values_in_HSE06_unless_they_name_another_method": ["Some of these results are doubtful; see the notes after them."], "band_gap_eV": {"HSE06": 5.77, "DD-r²SCAN": 6.95, "HISS": 6.62, "r²SCAN": 4.99}, "level_above_valence_band_eV": {"HSE06": 5.46, "DD-r²SCAN": 6.04, "HISS": 6.14, "r²SCAN": 4.72}, "distance_between_the_minima_u½Å": {"HSE06": 1.86, "DD-r²SCAN": 1.91, "HISS": 1.81, "r²SCAN": 1.98}, "longest_move_of_an_atom_Å": {"HSE06": 0.24, "DD-r²SCAN": 0.25, "HISS": 0.24, "r²SCAN": 0.26}, "part_of_each_relaxation_energy_from_ions_beyond_the_cell_eV": 0.21, "states": [{"charge": -1, "net_spin_μB": 0, "structure_in_HSE06": "One C lies on a 4-fold site of Si, with 3 N at 1.54 to 1.55 Å. A 3-fold site of N is empty, 1.87 Å from the C. Of the host's other atoms, these have drawn together: Si–Si from 3.05 to 2.48 Å.", "relaxation_energy_eV": {"HSE06": 0.95, "DD-r²SCAN": 1.04, "HISS": 1.05, "r²SCAN": 0.94}, "phonon_energy_meV": {"HSE06": 44, "DD-r²SCAN": 45, "HISS": 47, "r²SCAN": 41}, "Huang_Rhys_factor": {"HSE06": 19.0, "DD-r²SCAN": 20.0, "HISS": 19.0, "r²SCAN": 20.0}}, {"charge": -2, "net_spin_μB": 1, "structure_in_HSE06": "One C lies on a 4-fold site of Si, with 3 N at 1.53 to 1.56 Å. A 3-fold site of N is empty, 1.85 Å from the C. Of the host's other atoms, these have drawn together: Si–Si from 3.05 to 2.36 Å.", "relaxation_energy_eV": {"HSE06": 0.78, "DD-r²SCAN": 0.89, "HISS": 0.88, "r²SCAN": 0.77}, "phonon_energy_meV": {"HSE06": 40, "DD-r²SCAN": 41, "HISS": 43, "r²SCAN": 37}, "Huang_Rhys_factor": {"HSE06": 16.0, "DD-r²SCAN": 18.0, "HISS": 17.0, "r²SCAN": 17.0}}], "electron_capture": {"reaction": "C_Si–v_N(-1) + e⁻ → C_Si–v_N(-2)", "centre": "repulsive", "energy_released_eV": {"HSE06": 0.31, "DD-r²SCAN": 0.91, "HISS": 0.49, "r²SCAN": 0.27}, "barrier_on_the_curves_eV": {"HSE06": 0.09, "DD-r²SCAN": 0.0, "HISS": 0.05}, "Marcus's_barrier_eV": {"HSE06": 0.09, "DD-r²SCAN": 0.0, "HISS": 0.06, "r²SCAN": 0.1}, "absorbed_light_that_frees_the_carrier_eV": {"HSE06": 1.26, "DD-r²SCAN": 1.95, "HISS": 1.53, "r²SCAN": 1.21}, "direct_multiphonon_cross_section_at_300_K_cm²": {"HSE06": 3e-19, "DD-r²SCAN": 6.2e-18, "HISS": 9.4e-19, "r²SCAN": 2.1e-19}, "its_range_among_the_hybrids_in_decades": 1.3, "in_HSE06": {"coupling_eV_per_u½Å": 0.021, "coupling_taken_at": "C_Si–v_N(-2)", "Sommerfeld_factor_at_300_K": 0.0019, "coefficient_at_300_K_cm³_per_s": 4.2e-12, "cross_section_cm²": {"150 K": 2.6e-20, "450 K": 1.1e-18}, "its_activation_energy_near_300_K_eV": 0.09}}, "hole_capture": {"reaction": "C_Si–v_N(-2) + h⁺ → C_Si–v_N(-1)", "centre": "attractive", "energy_released_eV": {"HSE06": 5.46, "DD-r²SCAN": 6.04, "HISS": 6.14, "r²SCAN": 4.72}, "barrier_on_the_curves_eV": {"HSE06": "over 2.5", "DD-r²SCAN": "over 2.5", "HISS": "over 2.5", "r²SCAN": "over 2.5"}, "Marcus's_barrier_eV": {"HSE06": "over 2.5", "DD-r²SCAN": "over 2.5", "HISS": "over 2.5", "r²SCAN": "over 2.5"}, "emitted_light_eV": {"HSE06": 4.5, "DD-r²SCAN": 5.0, "HISS": 5.09, "r²SCAN": 3.78}, "its_width_at_0_K_eV": {"HSE06": 0.57, "DD-r²SCAN": 0.59, "HISS": 0.61, "r²SCAN": 0.56}, "absorbed_light_that_frees_the_carrier_eV": {"DD-r²SCAN": 6.93}, "doubts_on_the_cross_section": "In HSE06 the capture releases over three times its relaxation energy, where one vibration gives far too little, and other routes usually take over. An attractive centre often captures much faster through its hydrogen-like states.", "direct_multiphonon_cross_section_at_300_K_cm²": {"HSE06": "under 1e-24", "DD-r²SCAN": "under 1e-24", "HISS": "under 1e-24", "r²SCAN": "under 1e-24"}, "in_HSE06": {"coupling_eV_per_u½Å": 0.018, "coupling_taken_at": "C_Si–v_N(-1)", "Sommerfeld_factor_at_300_K": 41.0}}, "agreement_between_methods": {"the_level_lies": {"in the gap's upper half": "HSE06, DD-r²SCAN, HISS and r²SCAN"}, "the_lower_barrier_on_the_curves_is": {"the electron's": "HSE06, DD-r²SCAN, HISS and r²SCAN"}, "the_electron's_capture_is": {"not inverted": "HSE06, HISS and r²SCAN", "inverted": "DD-r²SCAN"}, "the_hole's_capture_is": {"inverted": "HSE06, DD-r²SCAN, HISS and r²SCAN"}, "range_of_λ_among_the_hybrids_as_percent_of_its_mean": 10}, "atoms_in_HSE06": {"orbital_that_takes_the_carrier": "By Löwdin's projections at x = 0.5 and one k-point, which can make like atoms differ, it has 36% on Si2 (mostly p), 21% on Si1 (mostly p) and 7% on N4 (mostly s), and 5% on the half of the atoms that is furthest from the defect.", "bonds_and_near_distances_that_change_most_Å_from_-1_to_-2": ["Si2–C1 3.071 → 2.874", "Si2–N5 1.772 → 1.901", "Si1–Si2 2.485 → 2.364", "Si2–N4 1.790 → 1.876", "N6–Si2 1.763 → 1.830", "Si1–C1 2.890 → 2.947", "Si4–N4 1.750 → 1.709", "N4–Si3 1.745 → 1.706"], "shortest_distances_between_a_vacancy's_neighbours_Å": ["Si–Si 2.48 → 2.36 (3.05 in the perfect crystal)", "Si–C 2.89 → 2.95 (2.91 in the perfect crystal)", "Si–C 3.07 → 2.87 (3.05 in the perfect crystal)"], "columns": "atom | place at x = 0, in Å from the defect's middle | move to x = 1, in Å | moments at x = 0 and 1, in μB | Bader charges likewise", "nearest_atoms": ["C1 | 0.01 -0.53 -0.77 | 0.01 0.06 -0.03 | 0.00 0.01 | 0.56 0.56", "Si1 | 0.02 -0.18 2.10 | 0.04 0.02 0.04 | 0.00 0.18 | 2.30 2.04", "Si2 | -0.18 2.02 0.94 | -0.14 -0.19 -0.04 | 0.00 0.34 | 2.37 1.99", "N1 | 1.27 -1.42 -0.80 | 0.00 0.02 0.00 | 0.00 0.01 | -1.97 -1.98", "N2 | -0.01 0.34 -2.05 | 0.01 0.03 -0.03 | 0.00 0.00 | -1.98 -1.98", "N3 | -1.24 -1.43 -0.75 | 0.01 0.04 0.01 | 0.00 0.01 | -1.98 -1.99", "N4 | -1.04 2.49 -0.55 | 0.00 0.11 -0.09 | 0.00 0.07 | -2.37 -2.38", "N5 | 1.38 2.85 0.80 | -0.06 -0.06 -0.01 | 0.00 0.01 | -2.38 -2.36", "N6 | -1.05 2.74 2.29 | 0.02 0.03 0.01 | 0.00 0.04 | -2.39 -2.40", "Si3 | -0.20 2.07 -2.02 | -0.01 0.04 -0.03 | 0.00 0.01 | 3.17 3.17", "Si4 | -2.57 3.33 -0.63 | 0.00 0.03 -0.03 | 0.00 0.02 | 3.18 3.18"]}, "curves_in_HSE06": {"columns": "x | Q in u½Å | the cell's energy in eV above its own minimum, of C_Si–v_N(-1) | of C_Si–v_N(-2). Brackets mark a point that the curve leaves out, as one charge's electrons are changing their state there or before it, and a dash one that wasn't obtained.", "points": ["-1.75 | -3.25 | 2.612 | –", "-1.30 | -2.42 | 1.409 | –", "-0.86 | -1.60 | 0.608 | –", "-0.43 | -0.79 | 0.145 | (0.971)", "0.00 | 0.00 | 0.000 | 0.578", "0.25 | 0.46 | 0.049 | 0.341", "0.50 | 0.93 | 0.192 | 0.157", "0.75 | 1.39 | 0.426 | 0.040", "1.00 | 1.86 | 0.747 | 0.000", "1.47 | 2.73 | 1.574 | 0.145", "1.96 | 3.63 | 2.706 | 0.597", "2.47 | 4.59 | 4.162 | 1.388", "3.03 | 5.63 | 6.002 | 2.579"]}, "host_crystal": {"primitive_cell_Å": ["0.0000 0.0000 -2.9061", "3.8027 -6.5865 0.0000", "-7.6055 0.0000 0.0000"], "supercell_matrix": [[0, 2, 1], [0, 1, -1], [-4, -1, 0]], "nearest_image_Å": 13.2, "means_over_directions_in_r²SCAN": {"optical_permittivity": 4.02, "static_permittivity": 7.75, "mean_longitudinal_optical_phonon_meV": 130}, "masses_of_one_band_and_valley_in_HSE06": {"electron": {"density_of_states": 0.71, "harmonic_mean": 0.47}, "hole": {"density_of_states": 1.0, "harmonic_mean": 0.96}}}, "notes_on_the_results": {"notes_with_values_in_HSE06_unless_they_name_another_method": ["This C_Si–v_N(-2) lies 1.55 eV above the lowest that was found at that charge, and so is metastable. The level between the two charges' lowest states is at 3.91 eV from the valence band's edge."]}, "run_times": ["HSE06 relaxation and search for lower electronic states in our DFT code, 4 runs (167 atoms): 16 to 25 s each on one H100.", "HSE06 in our DFT code: both charges' relaxations, the points of both curves, and the searches for lower electronic states (167 atoms): 110 s on one H100.", "HSE06 relaxation of the perfect supercell, and band edges in the primitive cell, in our DFT code (168 atoms): 27 s on one H200.", "HSE06 electron–phonon couplings with the band edges in our DFT code (167 atoms): 132 s on one H100.", "DD-r²SCAN in our DFT code: both charges' relaxations, the points of both curves, and the searches for lower electronic states (167 atoms): 146 s on one H100.", "DD-r²SCAN relaxation of the perfect supercell, and band edges in the primitive cell, in our DFT code (168 atoms): 17 s on one H200.", "HISS in our DFT code: both charges' relaxations, the points of both curves, and the searches for lower electronic states (167 atoms): 266 s on one H100.", "HISS relaxation of the perfect supercell, and band edges in the primitive cell, in our DFT code (168 atoms): 37 s on one H200.", "r²SCAN in our DFT code: both charges' relaxations, the points of both curves, and the searches for lower electronic states (167 atoms): 397 s on 32 vCPUs (Intel Xeon 6975P-C).", "r²SCAN relaxation of the perfect supercell, and band edges in the primitive cell, in our DFT code (168 atoms): 12 s on 32 vCPUs (AMD EPYC)."]}